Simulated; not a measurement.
{"material": "amorphous SiO₂/largely crystalline HfO₂ with an oxide layer of 75% Ga and 25% Sn", "family": "dipole layers between amorphous silica and largely crystalline hafnia", "design": {"dopant": "Ga", "codopant": "Sn", "share": 25}, "added_cations_1e14_per_cm2": {"Ga": 5.44, "Sn": 1.81}, "method": "Learned potentials made this structure. NEP89 quenched the two films, and PET-MAD relaxed them, and then, with every mass set to 25 u, melted the middle of the stack at 5000 K, held it at 3200 K for 4.5 ps, cooled it to 1400 K in 9 ps and then to 100 K, and relaxed it. r²SCAN at 500 eV (PAW, Γ point, dipole correction) then relaxed it for up to 12 steps, towards 0.12 eV/Å. Atoms tagged 0 stayed where the potentials put them, and those tagged 2 moved as one body. The undoped stacks' and crystalline oxides' values were calculated beforehand in the DFT code, with the same PAW files. A threshold shift is the vacuum step of a blank, which is the same stack with a layer of HfO₂, less this stack's.", "check_against_measurements": "This method missed its check: for six elements, differences between mean shifts were 0.32 V off, where 0.25 was allowed and predicting no change gives 0.44. That supports a large change's direction, and not its size. The other quantities are unchecked. No measured shift was compared for Ga. No measured shift was compared for Sn.", "limits": "There is no silicon channel, gate metal or fixed charge, and the layer was put at the interface by hand. The potentials have no explicit long-range electrostatics. PET-MAD's energies favour large dipoles more than r²SCAN's do, so it probably exaggerates differences between layers. The slab's free faces can set its gap. The melt's height is fixed by an assumed volume for each oxide, which the added thickness mostly repeats.", "note": "This is one small glass. Its step scatters from glass to glass by 0.6 to 1.2 V, depending on the layer, so only the mean of many is a prediction. A state's shares are as the DFT code divides it among the atoms, and another division would give other shares.", "zero_of_the_shifts": "The blank only adds HfO₂ to HfO₂, which should shift nothing, yet its vacuum step lies 0.26 ± 0.05 V from that of the stack with no layer, for an unknown cause. So the zero of these shifts is unsure by about that much, and those from the blank were mostly more negative than the measured ones.", "threshold_shift_of_all_cells_V": {"mean": 0.078, "standard_error": 0.067, "cells": 119, "mean_from_the_stack_with_no_layer": 0.344}, "r2SCAN": {"vacuum_step_hafnia_less_silica_eV": -1.764, "slab_gap_eV": 3.725, "highest_filled_state_shares": {"Si": 0.0, "O": 0.95, "Hf": 0.02, "Ga": 0.02, "Sn": 0.01}, "lowest_empty_state_shares": {"Si": 0.02, "O": 0.56, "Hf": 0.08, "Ga": 0.22, "Sn": 0.12}, "threshold_shift_V": 0.148, "largest_force_left_eV_per_angstrom": 0.105, "dopants": {"Ga": {"effective_coordination_number": 4.02, "oxygen_bond_angstrom": 1.862, "share_of_its_oxygens_on_Si": 0.37, "share_of_its_oxygens_on_Hf": 0.53}, "Sn": {"effective_coordination_number": 6.05, "oxygen_bond_angstrom": 2.099, "share_of_its_oxygens_on_Si": 0.23, "share_of_its_oxygens_on_Hf": 0.77}}, "Si_O_Si_bridges": 43, "oxygens_on_one_Si": 10, "O_O_bonds": 0}, "structure_from_the_learned_potentials": {"cell_angstrom": [10.5, 10.5, 29.0], "elements": "Si O Si O O O O O O Si O O O O Si Si O Si O Si O O O O Si O Si Si O O Si O O Si Si Si O O O Si O Si O O O Si Si Si Si O O O O O O O O O O O Si Si O O Si O O Si O O O O Hf O O O O O O O O O O O Hf Hf Hf O Hf O O O O O Hf Hf O O Hf O Hf O O O Hf O O O O Hf Hf O O Hf O O O O Hf Hf O O Hf Hf O O Hf O O Hf O O O Hf Hf O O O Hf O Hf O Hf O O Ga O O O O O O O O Ga Sn Ga O Ga O O Sn Ga Ga O", "tags": "111010101100101011100001100001100000100110101101111001101110001000011100111121222112111212221112212122221211222122212111211211122111122112212222111111111111111111111", "positions_angstrom": [[5.727, 8.032, 11.881], [10.399, 0.896, 10.33], [2.586, 10.349, 15.314], [9.895, 1.526, 6.295], [5.921, 2.552, 12.366], [2.95, 8.216, 5.573], [6.085, 6.031, 17.863], [3.954, 6.67, 8.998], [8.516, 1.943, 11.953], [9.846, 1.063, 11.857], [7.539, 0.433, 5.526], [5.524, 9.154, 5.498], [3.971, 10.082, 16.123], [8.316, 4.594, 7.938], [7.976, 9.549, 11.434], [4.426, 3.384, 8.821], [4.499, 4.793, 12.624], [7.208, 4.59, 9.106], [1.733, 2.641, 10.587], [0.412, 2.685, 6.838], [1.203, 8.597, 7.484], [1.874, 0.763, 8.462], [1.94, 2.366, 6.422], [7.299, 6.116, 9.604], [7.997, 6.623, 10.964], [10.326, 4.081, 6.273], [7.068, 9.426, 5.968], [8.041, 10.284, 8.568], [0.317, 2.795, 8.467], [5.292, 8.449, 10.347], [1.617, 2.857, 12.207], [9.375, 7.399, 7.518], [2.1, 6.208, 7.067], [9.219, 7.242, 5.901], [4.06, 9.236, 6.227], [2.875, 1.327, 7.272], [0.56, 1.701, 12.724], [3.12, 4.274, 8.492], [8.546, 5.795, 5.576], [7.409, 3.098, 11.942], [6.647, 9.308, 12.353], [1.636, 7.568, 6.294], [8.374, 8.166, 10.742], [5.764, 4.244, 8.467], [7.414, 3.652, 10.41], [4.498, 3.278, 12.036], [8.265, 1.59, 6.403], [4.111, 8.235, 9.266], [1.46, 7.552, 10.427], [4.422, 3.154, 10.418], [7.621, 10.432, 10.113], [0.289, 7.352, 5.368], [3.415, 0.221, 6.228], [9.317, 5.826, 11.373], [2.732, 8.554, 10.144], [9.588, 9.929, 8.232], [6.149, 0.664, 17.974], [3.162, 2.591, 12.704], [9.262, 10.098, 12.269], [7.849, 1.303, 7.982], [10.303, 8.498, 8.282], [2.657, 5.803, 8.542], [1.588, 6.097, 9.719], [7.112, 9.356, 7.6], [8.732, 4.411, 6.394], [4.313, 8.902, 7.779], [8.168, 8.371, 5.367], [0.982, 1.736, 9.477], [2.575, 9.766, 13.795], [0.154, 8.216, 9.815], [4.19, 2.051, 7.918], [7.878, 3.098, 5.902], [4.384, 9.956, 18.147], [2.706, 8.592, 17.962], [0.784, 0.717, 19.958], [4.366, 7.104, 16.009], [0.821, 4.228, 23.632], [4.39, 5.891, 19.892], [4.322, 4.228, 23.633], [0.822, 9.477, 23.633], [9.574, 1.819, 21.623], [0.7, 6.231, 16.469], [4.343, 0.71, 19.898], [7.822, 9.476, 23.632], [2.343, 7.388, 16.337], [4.393, 4.677, 18.138], [6.092, 7.312, 19.519], [4.323, 9.477, 23.633], [2.679, 7.356, 19.586], [6.073, 9.794, 21.813], [6.071, 1.821, 21.624], [9.573, 9.794, 21.812], [7.697, 5.881, 19.953], [9.572, 0.739, 17.934], [0.739, 4.809, 18.249], [2.572, 8.326, 23.204], [4.319, 7.037, 23.57], [8.217, 5.022, 16.171], [9.573, 3.077, 23.206], [8.016, 7.875, 16.276], [4.323, 5.662, 22.103], [7.824, 4.227, 23.633], [7.825, 7.035, 23.573], [4.324, 1.787, 23.58], [9.642, 7.447, 19.572], [2.572, 4.546, 21.814], [4.403, 8.488, 19.748], [2.501, 0.675, 18.061], [9.573, 4.541, 21.81], [6.073, 3.076, 23.206], [9.573, 8.326, 23.204], [7.847, 0.624, 19.915], [0.822, 7.035, 23.577], [4.324, 0.415, 22.107], [2.567, 7.072, 21.619], [4.24, 3.227, 19.543], [0.823, 1.786, 23.579], [6.05, 8.658, 17.799], [7.837, 4.633, 18.209], [7.888, 9.89, 18.25], [2.574, 1.824, 21.625], [1.389, 9.414, 16.073], [9.616, 2.092, 19.458], [2.572, 3.078, 23.208], [0.901, 3.27, 19.691], [7.866, 4.13, 13.056], [2.527, 2.062, 19.516], [6.074, 4.544, 21.815], [6.073, 7.07, 21.621], [6.076, 2.057, 19.442], [7.834, 3.14, 19.666], [9.651, 3.568, 17.964], [6.074, 3.515, 17.899], [7.824, 0.412, 22.106], [0.822, 5.664, 22.103], [7.817, 8.464, 19.692], [2.448, 3.456, 17.647], [7.823, 1.785, 23.575], [0.824, 0.414, 22.106], [0.852, 5.957, 19.925], [7.825, 5.661, 22.104], [9.576, 7.069, 21.621], [6.072, 8.327, 23.203], [2.574, 9.798, 21.816], [4.432, 7.672, 12.802], [7.85, 5.286, 14.368], [0.939, 8.486, 19.735], [9.498, 6.238, 14.19], [1.309, 7.344, 12.045], [4.017, 4.329, 15.741], [2.249, 1.454, 15.265], [1.118, 4.313, 12.691], [2.685, 6.026, 17.974], [9.464, 6.065, 18.155], [9.368, 6.601, 16.141], [4.384, 5.836, 14.29], [2.92, 2.913, 15.937], [6.707, 6.729, 11.99], [6.268, 7.273, 16.341], [6.298, 6.224, 14.697], [9.691, 8.787, 18.004], [0.828, 9.973, 18.184], [2.643, 8.12, 13.122], [0.028, 5.763, 12.72], [2.501, 6.727, 14.352]]}, "structure_after_r2SCAN": {"cell_angstrom": [10.5, 10.5, 29.0], "elements": "Si O Si O O O O O O Si O O O O Si Si O Si O Si O O O O Si O Si Si O O Si O O Si Si Si O O O Si O Si O O O Si Si Si Si O O O O O O O O O O O Si Si O O Si O O Si O O O O Hf O O O O O O O O O O O Hf Hf Hf O Hf O O O O O Hf Hf O O Hf O Hf O O O Hf O O O O Hf Hf O O Hf O O O O Hf Hf O O Hf Hf O O Hf O O Hf O O O Hf Hf O O O Hf O Hf O Hf O O Ga O O O O O O O O Ga Sn Ga O Ga O O Sn Ga Ga O", "tags": "111010101100101011100001100001100000100110101101111001101110001000011100111121222112111212221112212122221211222122212111211211122111122112212222111111111111111111111", "positions_angstrom": [[5.798, 8.006, 11.84], [10.428, 0.873, 10.326], [2.824, 10.222, 15.225], [9.895, 1.526, 6.295], [5.956, 2.458, 12.328], [2.95, 8.216, 5.573], [6.303, 5.831, 17.741], [3.954, 6.67, 8.998], [8.565, 1.914, 11.94], [9.89, 1.034, 11.852], [7.539, 0.433, 5.526], [5.524, 9.154, 5.498], [4.213, 9.958, 16.022], [8.316, 4.594, 7.938], [8.015, 9.536, 11.422], [4.426, 3.384, 8.821], [4.597, 4.739, 12.542], [7.212, 4.569, 9.101], [1.768, 2.615, 10.576], [0.412, 2.685, 6.838], [1.203, 8.597, 7.484], [1.874, 0.763, 8.462], [1.94, 2.366, 6.422], [7.316, 6.085, 9.617], [8.053, 6.604, 10.947], [10.326, 4.081, 6.273], [7.068, 9.426, 5.968], [8.041, 10.284, 8.568], [0.317, 2.795, 8.467], [5.328, 8.43, 10.325], [1.661, 2.824, 12.189], [9.375, 7.399, 7.518], [2.1, 6.208, 7.067], [9.219, 7.242, 5.901], [4.06, 9.236, 6.227], [2.875, 1.327, 7.272], [0.61, 1.669, 12.72], [3.12, 4.274, 8.492], [8.546, 5.795, 5.576], [7.433, 3.041, 11.898], [6.688, 9.289, 12.339], [1.636, 7.568, 6.294], [8.396, 8.155, 10.71], [5.764, 4.244, 8.467], [7.429, 3.595, 10.372], [4.549, 3.212, 12.005], [8.265, 1.59, 6.403], [4.13, 8.232, 9.259], [1.478, 7.565, 10.411], [4.436, 3.095, 10.401], [7.638, 10.43, 10.117], [0.289, 7.352, 5.368], [3.415, 0.221, 6.228], [9.38, 5.82, 11.349], [2.759, 8.554, 10.151], [9.588, 9.929, 8.232], [6.434, 0.436, 17.844], [3.206, 2.562, 12.704], [9.302, 10.07, 12.265], [7.849, 1.303, 7.982], [10.303, 8.498, 8.282], [2.657, 5.803, 8.542], [1.589, 6.105, 9.716], [7.112, 9.356, 7.6], [8.732, 4.411, 6.394], [4.313, 8.902, 7.779], [8.168, 8.371, 5.367], [0.99, 1.732, 9.469], [2.784, 9.696, 13.689], [0.171, 8.234, 9.816], [4.19, 2.051, 7.918], [7.878, 3.098, 5.902], [4.641, 9.763, 18.033], [2.928, 8.426, 17.888], [1.048, 0.471, 19.845], [4.548, 7.01, 15.906], [1.096, 3.964, 23.512], [4.653, 5.65, 19.784], [4.597, 3.965, 23.512], [1.097, 9.214, 23.512], [9.849, 1.555, 21.503], [0.92, 6.044, 16.383], [4.621, 0.478, 19.777], [8.097, 9.213, 23.512], [2.539, 7.227, 16.247], [4.641, 4.457, 18.03], [6.347, 7.081, 19.416], [4.598, 9.213, 23.512], [2.952, 7.133, 19.482], [6.348, 9.531, 21.692], [6.346, 1.558, 21.503], [9.848, 9.53, 21.692], [7.926, 5.621, 19.838], [9.846, 0.492, 17.799], [0.991, 4.58, 18.13], [2.847, 8.063, 23.083], [4.594, 6.773, 23.45], [8.443, 4.894, 16.092], [9.848, 2.814, 23.085], [8.229, 7.76, 16.331], [4.598, 5.398, 21.982], [8.1, 3.964, 23.513], [8.1, 6.772, 23.453], [4.599, 1.524, 23.459], [9.941, 7.226, 19.479], [2.847, 4.282, 21.694], [4.663, 8.254, 19.648], [2.762, 0.49, 17.965], [9.848, 4.278, 21.69], [6.348, 2.813, 23.086], [9.848, 8.062, 23.084], [8.134, 0.361, 19.777], [1.098, 6.772, 23.456], [4.599, 0.151, 21.987], [2.842, 6.809, 21.499], [4.51, 2.997, 19.431], [1.098, 1.523, 23.458], [6.252, 8.45, 17.705], [8.088, 4.406, 18.105], [8.169, 9.602, 18.052], [2.849, 1.561, 21.504], [1.652, 9.243, 15.965], [9.863, 1.835, 19.325], [2.848, 2.815, 23.087], [1.153, 3.024, 19.556], [7.858, 4.105, 12.988], [2.802, 1.86, 19.412], [6.349, 4.281, 21.694], [6.348, 6.806, 21.5], [6.356, 1.812, 19.313], [8.099, 2.893, 19.548], [9.897, 3.344, 17.846], [6.332, 3.297, 17.79], [8.099, 0.148, 21.985], [1.097, 5.4, 21.983], [8.098, 8.205, 19.513], [2.739, 3.271, 17.534], [8.098, 1.522, 23.454], [1.099, 0.15, 21.986], [1.124, 5.706, 19.81], [8.1, 5.397, 21.983], [9.851, 6.806, 21.501], [6.348, 8.063, 23.082], [2.849, 9.534, 21.695], [4.532, 7.58, 12.769], [8.043, 5.207, 14.318], [1.218, 8.255, 19.681], [9.641, 6.212, 14.147], [1.343, 7.328, 12.033], [4.241, 4.223, 15.618], [2.45, 1.318, 15.221], [1.172, 4.283, 12.656], [2.947, 5.841, 17.852], [9.718, 5.843, 18.077], [9.59, 6.48, 16.113], [4.578, 5.786, 14.194], [3.168, 2.794, 15.786], [6.78, 6.713, 11.983], [6.463, 7.122, 16.277], [6.498, 6.147, 14.638], [10.035, 8.542, 17.887], [1.122, 9.761, 18.097], [2.749, 8.031, 13.072], [0.139, 5.768, 12.652], [2.643, 6.606, 14.266]]}, "run_times": ["melt and quench of 2 cells with the learned potential PET-MAD, 64 runs (165 atoms): 4,170 to 7,216 s each on 4 vCPUs (AMD EPYC).", "r²SCAN relaxation, 128 runs (165 atoms): 129 to 1,462 s each on 16 vCPUs (AMD EPYC, Intel Xeon).", "HSE06 single point, 4 runs (165 atoms): 573 to 1,313 s each on 16 vCPUs (AMD EPYC, Intel Xeon)."]}